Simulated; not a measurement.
{"formula": "C12H20AuF6N4Sb", "space_group": "P-1", "property": "orbital make-up of the electronic states", "method": {"name": "r²SCAN+rVV10, with Löwdin's projections of the states", "program": "our DFT code", "known_error": "In our tests on 61 crystals, our DFT code and VASP agreed within 0.05 eV on a centre and 1 point on a share nine times in ten, but another choice of orbitals often changes a share by 10 to 60% of itself, and typically moves a centre by 0.1 eV, or by 0.3 for an early metal's d and 0.7 for a metal's p."}, "notes": ["Our DFT code projects the states on free atoms' orbitals, made orthogonal by Löwdin's method, and our own script averages over energy, so counts and shares are approximate.", "A shell's centre is the mean energy of the middle 80% of its filled states, over all its element's atoms, and its marks are the means around their 10% and 90% points. Its count includes its share of the bonds, so a formally empty shell has one too.", "What a shell has below the lowest energy that is counted, as in the 2s bands of N, O and F, is left out, so its count can be short.", "Energies are from the valence-band top, and states are counted down to −12 eV, or −17 for Sb 5s. A shell may have gaps between its marks, so its centre is a mean and needn't be a level. Weight in a distant band can pull a mark far out, and the centre too.", "The shares of the highest filled and the lowest empty state are means over any states that are degenerate with them. Those within 0.3 eV can differ, since a flatter band nearby can outweigh that state.", "The rest of the states lies in shells that aren't named, such as most elements' outer s, or in no orbital, as between the atoms. Most metals' empty p shells aren't projected on, so their neighbours' counts and shares take in part of that weight.", "These states are calculated without spin–orbit coupling, which would split Au 5d and Sb 5p.", "The remaining notes are on the crystal's structure and ground state.", "In a crystal of molecules, the gap in r²SCAN+rVV10 was typically 35 to 45% narrower than by G₀W₀ in our tests."], "structure": {"cell": {"a": 7.155, "b": 7.652, "c": 8.169, "alpha": 87.02, "beta": 82.48, "gamma": 70.91}, "sites": [["N", "2i", 0.1162, 0.7337, 0.9339], ["N", "2i", 0.2014, 0.5958, 0.0399], ["H", "2i", 0.0373, 0.287, 0.4081], ["H", "2i", 0.0004, 0.9115, 0.6636], ["H", "2i", 0.2569, 0.502, 0.2758], ["H", "2i", 0.0346, 0.6934, 0.2643], ["H", "2i", 0.193, 0.7519, 0.5364], ["H", "2i", 0.3095, 0.3742, 0.6946], ["H", "2i", 0.2889, 0.2076, 0.1226], ["H", "2i", 0.2718, 0.7268, 0.2302], ["H", "2i", 0.5043, 0.2723, 0.1134], ["H", "2i", 0.5337, 0.845, 1.0547], ["Au", "1a", 0, 0, 0], ["Sb", "1f", 0.5, 0, 0.5], ["C", "2i", 0.0719, 0.7655, 0.6362], ["C", "2i", 0.1496, 0.6586, 0.7832], ["C", "2i", 0.1901, 0.6324, 0.2134], ["C", "2i", 0.2588, 0.4714, 0.7943], ["C", "2i", 0.2891, 0.4349, 0.9584], ["C", "2i", 0.393, 0.2586, 0.0399], ["F", "2i", 0.2642, 0.0644, 0.6506], ["F", "2i", 0.3634, 0.9471, 0.3351], ["F", "2i", 0.4341, 0.2502, 0.4278]], "relaxed_in": "r²SCAN+rVV10", "starting_structure": "a measured one from the Crystallography Open Database"}, "values": {"filled_shells": {"N 2p": {"electrons_per_atom": 3.2, "centre_eV": -5.39, "lower_mark_eV": -10.0, "upper_mark_eV": -0.6}, "H 1s": {"electrons_per_atom": 0.7, "centre_eV": -5.19, "lower_mark_eV": -9.8, "upper_mark_eV": -2.9}, "Au 5d": {"electrons_per_atom": 9.5, "centre_eV": -1.85, "lower_mark_eV": -4.1, "upper_mark_eV": -0.8}, "Sb 5s": {"electrons_per_atom": 0.6, "centre_eV": -9.81, "lower_mark_eV": -9.8, "upper_mark_eV": -9.8}, "Sb 5p": {"electrons_per_atom": 0.8, "centre_eV": -6.7, "lower_mark_eV": -6.8, "upper_mark_eV": -5.5}, "C 2p": {"electrons_per_atom": 2.9, "centre_eV": -4.76, "lower_mark_eV": -8.3, "upper_mark_eV": -1.5}, "F 2p": {"electrons_per_atom": 5.6, "centre_eV": -4.57, "lower_mark_eV": -6.9, "upper_mark_eV": -3.5}}, "shares_within_0.3_eV_of_the_valence_band_top_percent": {"C 2p": 42, "N 2p": 27, "Au 5d": 25, "H 1s": 5, "the rest": 1}, "shares_within_0.3_eV_of_the_conduction_band_bottom_percent": {"Sb 5s": 49, "F 2p": 34, "H 1s": 4, "C 2p": 2, "N 2p": 1, "the rest": 9}, "shares_of_the_highest_filled_state_percent": {"C 2p": 41, "N 2p": 29, "Au 5d": 25, "H 1s": 4, "the rest": 1}, "shares_of_the_lowest_empty_state_percent": {"Sb 5s": 48, "F 2p": 33, "H 1s": 6, "C 2p": 1, "the rest": 11}}, "ground_state": {"method": "r²SCAN+rVV10", "program": "our DFT code", "energy_above_hull_meV_per_atom": 200, "magnetic_order": "none"}, "notes_on_the_results": {"notes": ["The remaining notes are on the crystal's structure and ground state.", "Its volume ends 10% smaller than in the measured structure from which it began. The calculation leaves out thermal and zero-point expansion."]}, "run_times": {"this_property": ["Our DFT code, r²SCAN+rVV10 single point with density of states (44 atoms, 48 k-points, 504-point k-mesh for the density of states): 67 s on 16 vCPUs (AMD EPYC)."]}}